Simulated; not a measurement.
{"formula": "CaFeSn2O6", "space_group": "P4_2/nmc", "property": "refractive index and optical absorption", "method": {"name": "r²SCAN+U by independent particles, moved to HSE06's gap, without excitons, local fields, phonons or spin–orbit coupling", "program": "dft", "known_error": "We have no test on magnets, and in our tests on 54 other crystals with direct gaps over 1.2 eV, it missed the refractive index measured below the gap by 3% on average."}, "notes": ["In a magnet one shift for all transitions is crude, and those within an ion's own shell, which colour many such crystals, are missing.", "The onsets share the error of HSE06's gap. In our tests on 44 magnetic insulators of 3d metals, HSE06 missed the measured gap, mostly an edge of absorption, by 0.7 eV on average, and was usually too wide.", "The remaining notes are on the crystal's structure and ground state.", "In our tests on oxides, the gap in r²SCAN with a U missed measured ones by 0.5 eV on average, and was about as often too wide as too narrow.", "r²SCAN+U can choose the wrong magnetic order, or give one to a crystal that really has none."], "caution": "Some of these results are doubtful; see the notes after them.", "structure": {"origin_choice": 2, "cell": {"a": 7.767, "c": 7.843}, "sites": [["Ca", "4d", 0.25, 0.25, 0.2203], ["Fe", "2a", 0.75, 0.25, 0.75], ["Fe", "2b", 0.75, 0.25, 0.25], ["Sn", "8e", 0, 0, 0], ["O", "8f", 0.0635, 0.9365, 0.25], ["O", "8g", 0.25, 0.0679, 0.9602], ["O", "8g", 0.25, 0.5454, 0.5844]], "relaxed_in": "r²SCAN+U (U = 2.5 eV on Fe)", "starting_structure": "a calculated one from the Open Quantum Materials Database"}, "values": {"refractive_index_at_long_wavelengths": 2.01, "electronic_permittivity": 4.04, "refractive_index_at_589_nm": 2.07, "birefringence_at_long_wavelengths": 0.006, "birefringence_at_589_nm": 0.001, "abbe_number": null, "onset_of_direct_absorption_at_1_per_μm_eV": 3.21, "onset_above_band_gap_eV": 1.77, "onset_of_direct_absorption_at_10_per_μm_eV": 4.24, "direct_absorption_at_589_nm_per_μm": 0.078, "efficiency_of_an_ideal_solar_cell_0.5_μm_thick_by_direct_absorption_percent": 3.6}, "ground_state": {"method": "r²SCAN+U", "program": "dft", "energy_above_hull_meV_per_atom": 6, "magnetic_order": "ferromagnetic", "kind_of_order_is_decided_in_this_method": false}, "notes_on_the_results": {"notes": ["Every transition is moved up by 0.40 eV, which makes the least direct gap 1.57 eV, as in HSE06. The band gap in HSE06 is 1.44 eV, and without a phonon or the flip of a spin nothing is absorbed between the two.", "The transition across r²SCAN+U's least direct gap, at Γ, is forbidden or nearly so: its Kane energy 2|p|²/m is under 0.01 eV. The first transition at that point whose mean Kane energy is 1 eV or more lies 1.61 eV higher.", "Direct absorption that is under 1 per μm, but can still matter in a thick piece, begins at the least direct gap of 1.57 eV.", "The polarisations' onsets lie close together: their spread, from where one reaches 1 per μm to where all do, is 0.08 eV.", "Up to 9 eV, the mean ε₂, smoothed by 0.1 eV, has a peak of 4.7 at 8.6 eV.", "Light of 589 nm lies above the direct gap, so the index there is the real part of a complex one, which we haven't tested and which can change fast with the wavelength. The mean index rises by 0.0449 from 656 to 486 nm, for an Abbe number of 23.8, which doesn't count, since the crystal absorbs at or near those wavelengths.", "Sunlight (AM1.5G) offers 31.4 mA/cm² above the band gap of 1.44 eV, of which a film 500 nm thick on a mirror, with no reflection at its front, absorbs 3.6 by direct transitions. With only the radiative loss of a perfect absorber with that gap, a film's efficiency would be 3.6%.", "The remaining notes are on the crystal's structure and ground state.", "The lowest calculated mixture of competing phases rests on the fitted energy of Fe, with which that metal's compounds are usually off by 0.1 eV for each of its atoms, and seldom by over 0.3. Alloys and other metal-rich compounds of Fe are left out in r²SCAN+U, and one of them might lower the mixture.", "The magnetic order is undecided, since the lowest states are too close to rank with confidence.", "The gap depends on the order: in r²SCAN+U and on the same k-points, another state, with opposed spins and no net moment, has a gap that is 0.09 eV wider."]}, "run_times": {"this_property": ["HSE06 single point with band energies, 2 runs (40 atoms, 3×3×3 k-mesh, bands at 5 k-points, spin-polarised): 65 to 72 s each on 32 vCPUs (AMD EPYC).", "PBEsol+U single point, 2 runs (40 atoms, 8 k-points, spin-polarised): 18 to 19 s each on 4 vCPUs (AMD EPYC).", "PBEsol+U search for the lowest filling of the orbitals (40 atoms, 8 k-points, spin-polarised, light settings): 6.8 min on 16 vCPUs (AMD EPYC).", "r²SCAN+U single point with independent-particle optics (40 atoms, 128 k-points, 336 bands, k·p interpolation between the k-points, spin-polarised): 3.0 min on 16 vCPUs (AMD EPYC).", "r²SCAN+U single point with independent-particle optics (40 atoms, 128 k-points, 1 k-point for the optics, 90 empty bands, spin-polarised): 1.7 min on 16 vCPUs (AMD EPYC).", "Together these used 4.3 vCPU-hours."]}}